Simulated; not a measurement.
{"formula": "HoTe", "space_group": "Fm-3m", "property": "vacancy", "of": {"defect": "Te vacancy", "charge": 0}, "method": {"name": "r²SCAN+rVV10 supercell, relaxed in a fixed cell", "program": "our DFT code", "known_error": "In 25 pure metals the vacancy's energy was 0.3 eV from the measured one on average and up to 1.1 eV off; no alloy or metallic compound was checked, and of magnetic compounds only two oxides, whose O vacancies were 0.3 and 0.9 eV too high."}, "notes": ["It is in a supercell of 54 atoms that repeats every 12.9 Å.", "Its cell was run without spin, so no moment was looked for.", "The 4f electrons of Ho are held in the core, so their moments are left out, and their number can't change beside a vacancy.", "In the compound the chemical potential of Te is at most its element's, and wherever it is lower, the vacancy costs less by as much.", "The values leave out spin–orbit coupling.", "The remaining notes are on the crystal's structure and ground state.", "A real form can lie above another if it is made at high pressure or temperature. DFT can also misrank two forms, as r²SCAN puts rutile above anatase, and hcp Co above bcc.", "Ho is calculated as trivalent, with its 4f electrons held in the core, so their moment and levels are left out. Its PAW file is pslibrary's, regenerated with an added f projector that was set by agreement with VASP.", "The ground state's values with spin–orbit coupling are our DFT code's without it, plus the changes that VASP finds in r²SCAN, since our DFT code can't add it with our PAW files that hold 4f electrons in the core."], "caution": "The crystal's structure or ground state is in some doubt; see the notes after the results.", "structure": {"cell": {"a": 6.078}, "sites": [["Ho", "4a", 0, 0, 0], ["Te", "4b", 0.5, 0.5, 0.5]], "relaxed_in": "r²SCAN+rVV10", "starting_structure": "a measured one from the Crystallography Open Database"}, "values": {"formation_energy_with_its_atom_put_in_its_element_eV": 3.04, "the_same_with_no_atom_moved_eV": 4.02, "element_as": "trigonal Te (space group P3_121)", "change_of_net_moment_without_4f_moments_muB": null}, "ground_state": {"method": "r²SCAN+rVV10", "program": "our DFT code", "energy_above_hull_meV_per_atom": 41, "magnetic_order_without_4f_moments": "none"}, "notes_on_the_results": {"notes": ["Relaxing moves the nearest atoms: 6 Ho by 0.15 to 1.19 Å inwards. The distances that shorten by 0.4 Å or more, to under 3.6 Å, are 8 Ho–Ho from 4.30 to 3.43 Å.", "A learned potential (PET-OMat) gave DFT its first guess. It also pushed the atoms around this vacancy to look for other minima, and the lowest that it reached in that way led DFT to the form that counts. Such a search can miss a still lower one. Also relaxed: the same site from its first guess, 0.13 eV higher (its largest move is Ho's 0.53 Å and its shortest new contact is Ho–Ho at 3.55 Å).", "The remaining notes are on the crystal's structure and ground state.", "The crystal lies 41 meV per atom above another structure of this formula, one from OQMD in space group P6_3/mmc."]}, "run_times": {"this_property": ["The learned potential PET-OMat, relaxations of a supercell with a vacancy (53 atoms, 1 defect position): 33 s on 16 vCPUs (AMD EPYC).", "Our DFT code, r²SCAN+rVV10 relaxation in a fixed cell, 4 runs (16 k-points): from 23 s (54 atoms, 4 steps) to 41 s (53 atoms, 6 steps) on 16 vCPUs, summing to 2.0 min.", "Our DFT code, r²SCAN+rVV10 single point, 2 runs (2 atoms): 4 s (432 k-points) and 7 s (15×15×15 k-mesh) on 4 vCPUs (AMD EPYC).", "Our DFT code, r²SCAN+rVV10 single point, 3 runs (53 atoms): from 14 s (16 k-points) to 57 s (5×5×5 k-mesh) on 16 vCPUs (AMD EPYC), summing to 1.8 min.", "Together these used 71 vCPU-minutes.", "Its runs, timed or not, include those on the perfect crystal, but not any shared ones behind its element's energy."]}}